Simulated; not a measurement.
{"formula": "LiScTiO4", "space_group": "Imma", "property": "orbital make-up of the electronic states", "method": {"name": "r²SCAN, with Löwdin's projections of the states", "program": "our DFT code", "known_error": "In our tests on 61 crystals, our DFT code and VASP agreed within 0.05 eV on a centre and 1 point on a share nine times in ten, but another choice of orbitals often changes a share by 10 to 60% of itself, and typically moves a centre by 0.1 eV, or by 0.3 for an early metal's d and 0.7 for a metal's p."}, "notes": ["Our DFT code projects the states on free atoms' orbitals, made orthogonal by Löwdin's method, and our own script averages over energy, so counts and shares are approximate.", "A shell's centre is the mean energy of the middle 80% of its filled states, over all its element's atoms, and its marks are the means around their 10% and 90% points. Its count includes its share of the bonds, so a formally empty shell has one too.", "What a shell has below the lowest energy that is counted, as in the 2s bands of N, O and F, is left out, so its count can be short.", "Energies are from the valence-band top, and states are counted down to −12 eV. A shell may have gaps between its marks, so its centre is a mean and needn't be a level. Weight in a distant band can pull a mark far out, and the centre too.", "The shares of the highest filled and the lowest empty state are means over any states that are degenerate with them. Those within 0.3 eV can differ, since a flatter band nearby can outweigh that state.", "The rest of the states lies in shells that aren't named, such as most elements' outer s, or in no orbital, as between the atoms. Most metals' empty p shells aren't projected on, so their neighbours' counts and shares take in part of that weight.", "The d shell of Sc is wide enough to take in part of the neighbours' states, so its weight in the filled states can be too high.", "The remaining notes are on the crystal's structure and ground state.", "The gap in r²SCAN is typically 20 to 30% too narrow, by our tests."], "values": {"filled_shells": {"Sc 3d": {"electrons_per_atom": 1.2, "centre_eV": -2.27, "lower_mark_eV": -3.6, "upper_mark_eV": -1.0}, "Ti 3d": {"electrons_per_atom": 1.9, "centre_eV": -2.84, "lower_mark_eV": -3.7, "upper_mark_eV": -1.5}, "O 2p": {"electrons_per_atom": 5.0, "centre_eV": -1.86, "lower_mark_eV": -3.4, "upper_mark_eV": -0.5}}, "shares_within_0.3_eV_of_the_valence_band_top_percent": {"O 2p": 97, "Sc 3d": 1, "Ti 3d": 1, "the rest": 2}, "shares_within_0.3_eV_of_the_conduction_band_bottom_percent": {"Ti 3d": 75, "Sc 3d": 14, "O 2p": 10, "the rest": 2}, "shares_of_the_highest_filled_state_percent": {"O 2p": 99, "the rest": 1}, "shares_of_the_lowest_empty_state_percent": {"Ti 3d": 74, "Sc 3d": 18, "O 2p": 6, "the rest": 2}}, "structure": {"cell": {"a": 5.932, "b": 6.206, "c": 8.589}, "sites": [["Li", "4e", 0, 0.25, 0.613], ["Sc", "4a", 0, 0, 0], ["Ti", "4c", 0.25, 0.25, 0.25], ["O", "8h", 0, 0.0366, 0.2445], ["O", "8i", 0.2336, 0.25, 0.0232]], "relaxed_in": "r²SCAN", "starting_structure": "a calculated one from the Alexandria database"}, "ground_state": {"method": "r²SCAN", "program": "our DFT code", "energy_above_hull_meV_per_atom": 46, "magnetic_order": "none"}, "run_times": {"this_property": ["Our DFT code, r²SCAN single point with density of states (14 atoms, 6×6×6 k-mesh, 13×13×13 k-mesh for the density of states): 34 s on 16 vCPUs (Intel Xeon)."]}}